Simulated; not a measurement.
{"formula": "KTiVCl6", "space_group": "C2/c", "property": "Bader charges", "method": {"name": "r²SCAN+U+rVV10 (U = 1.4 eV on Ti and 1 eV on V), with Bader's analysis of the density", "program": "our DFT code", "known_error": "In our tests on over 100 crystals, our DFT code's and VASP's mean charges of an element differed by 0.01 e in the median, and by about 0.3 e at most, in perchlorates, where our DFT code's match a calculation with all the electrons."}, "notes": ["A Bader charge is not an oxidation state: in a salt it's usually smaller, and in an alloy it also counts how the atoms share the space.", "Our own script averages the atoms' charges, and gives any maximum of the density on a bond between two like atoms of a non-metal or metalloid to those atoms.", "The remaining notes are on the crystal's structure and ground state.", "The crystal's structure is within 0.1 Å of space group P-31c.", "In our tests on five chlorides and bromides, the gap in r²SCAN with a U was up to 1.5 eV too narrow.", "r²SCAN+U+rVV10 can choose the wrong magnetic order, or give one to a crystal that really has none.", "With a U, an order of the d orbitals can distort a crystal far more than it really does."], "structure": {"cell": {"a": 6.388, "b": 11.07, "c": 13.529, "beta": 90.05}, "sites": [["K", "4a", 0, 0, 0], ["Ti", "4e", 0, 0.3337, 0.25], ["V", "4e", 0, 0.6687, 0.25], ["Cl", "8f", 0.1333, 0.4982, 0.3527], ["Cl", "8f", 0.1778, 0.1856, 0.3526], ["Cl", "8f", 0.1872, 0.1823, 0.8544]], "relaxed_in": "r²SCAN+U+rVV10 (U = 1.4 eV on Ti and 1 eV on V)", "starting_structure": "a calculated one from the Alexandria database"}, "values": {"mean_charges_e": {"K": 0.88, "Ti": 1.93, "V": 1.46, "Cl": -0.71}, "mean_basin_volumes_Å3": {"K": 21.6, "Ti": 9.6, "V": 11.3, "Cl": 31.7}}, "ground_state": {"method": "r²SCAN+U+rVV10", "program": "our DFT code", "energy_above_hull_meV_per_atom": 10, "magnetic_order": "antiferromagnetic"}, "notes_on_the_results": {"notes": ["The basins leave out 3% of the cell, where the density is under 0.001 electrons per bohr³.", "The remaining notes are on the crystal's structure and ground state.", "The crystal's relaxation began in space group P-31c with 18 atoms in the primitive cell, and didn't keep that symmetry."]}, "run_times": {"this_property": ["Our DFT code, r²SCAN+U+rVV10 single point with Bader charges (36 atoms, 48 k-points, spin-polarised): 2.4 min on 16 vCPUs (Intel Xeon)."]}}